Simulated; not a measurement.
{"formula": "ZnFe2Cl8", "space_group": "C2/m", "property": "refractive index and optical absorption", "method": {"name": "r²SCAN+U+rVV10 by independent particles, moved to HSE06's gap, without excitons, local fields, phonons or spin–orbit coupling", "program": "dft", "known_error": "We have no test on magnets, and in our tests on 54 other crystals with direct gaps over 1.2 eV, it missed the refractive index measured below the gap by 3% on average."}, "notes": ["In a magnet one shift for all transitions is crude, and those within an ion's own shell, which colour many such crystals, are missing. Local fields would lower the index and the absorption most for light polarised perpendicular to its chains.", "The onsets share the error of HSE06's gap. In our tests on 44 magnetic insulators of 3d metals, HSE06 missed the measured gap, mostly an edge of absorption, by 0.7 eV on average, and was usually too wide.", "Coordinates of k are in the reciprocal axes of the conventional cell.", "The remaining notes are on the crystal's structure and ground state.", "In our tests on five chlorides and bromides, the gap in r²SCAN with a U was up to 1.5 eV too narrow.", "r²SCAN+U+rVV10 can choose the wrong magnetic order, or give one to a crystal that really has none."], "caution": "The crystal's structure or ground state is in some doubt; see the notes after the results.", "structure": {"cell": {"a": 12.719, "b": 7.35, "c": 5.948, "beta": 92.54}, "sites": [["Zn", "2a", 0, 0, 0], ["Fe", "4i", 0.1729, 0, 0.6196], ["Cl", "4i", 0.166, 0, 0.2454], ["Cl", "4i", 0.3359, 0, 0.7293], ["Cl", "8j", 0.0813, 0.2297, 0.7662]], "relaxed_in": "r²SCAN+U+rVV10 (U = 2.5 eV on Fe)", "starting_structure": "a calculated one from the Alexandria database"}, "values": {"refractive_index_at_long_wavelengths": 1.87, "electronic_permittivity": 3.5, "refractive_index_at_589_nm": 1.95, "refractive_index_at_589_nm_by_polarisation": {"along b": 1.84, "along c": 1.97, "perpendicular to the bc plane": 2.02}, "birefringence_at_long_wavelengths": 0.14, "birefringence_at_589_nm": 0.181, "abbe_number": 14, "onset_of_direct_absorption_at_1_per_μm_eV": 3.56, "onset_above_band_gap_eV": 0.15, "onset_of_direct_absorption_at_10_per_μm_eV": 3.67, "direct_absorption_at_589_nm_per_μm": 0, "efficiency_of_an_ideal_solar_cell_0.5_μm_thick_by_direct_absorption_percent": 1.0}, "ground_state": {"method": "r²SCAN+U+rVV10", "program": "dft", "energy_above_hull_meV_per_atom": 72, "magnetic_order": "antiferromagnetic"}, "notes_on_the_results": {"notes": ["Every transition is moved up by 0.91 eV, which makes the least direct gap 3.51 eV, as in HSE06. The band gap in HSE06 is 3.41 eV, and without phonons nothing is absorbed between the two.", "The transition across r²SCAN+U+rVV10's least direct gap, at the zone-boundary point k = (0, 0, 0.5), is weak: its Kane energy 2|p|²/m is 0.04 eV, as a mean over polarisations. No transition at that point up to 3.0 eV higher has a mean Kane energy of 1 eV.", "The polarisations' onsets lie close together: their spread, from where one reaches 1 per μm to where all do, is 0.07 eV.", "Up to 11 eV, the mean ε₂, smoothed by 0.1 eV, has peaks of 4.2 at 4.0 eV, 1.8 at 5.8 eV and 2.1 at 6.9 eV.", "The remaining notes are on the crystal's structure and ground state.", "The crystal's relaxation moved far from the starting structure."]}, "run_times": {"this_property": ["HSE06 single point with band energies (11 atoms, 36 k-points, bands at 5 k-points, spin-polarised): 61 s on 16 vCPUs (Intel Xeon).", "r²SCAN+U+rVV10 single point with independent-particle optics (11 atoms, 150 k-points, 111 bands, k·p interpolation between the k-points, spin-polarised): 90 s on 16 vCPUs (Intel Xeon).", "r²SCAN+U+rVV10 single point with independent-particle optics (11 atoms, 150 k-points, 1 k-point for the optics, 33 empty bands, spin-polarised): 58 s on 16 vCPUs (Intel Xeon).", "Together these used 56 vCPU-minutes."]}}